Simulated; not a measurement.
{"material": "amorphous TaYO₄ on GaN", "family": "amorphous insulators on GaN and silicon carbide", "design": {"channel": "GaN", "host": "Y", "guest": "Ta", "share": 0.5, "nitrogen": 0}, "what": "one periodic stack of amorphous TaYO₄ and GaN(0001), with two interfaces", "formula": "Ga120Ta17Y17H18N120O77", "method": "Quenched from the melt with the learned potential PET-MAD, and partly relaxed in r²SCAN with the channel's inner planes held. The barriers use this stack's line-up, HSE06 edges for the channel, and dielectric-dependent PBE0 edges for the vibrating glass. The channel is two mirrored halves, whose backs are capped with hydrogen and face each other across a gap.", "check_against_measurements": {"summary": "Barriers for holes were compared with 18 photoemission values from three groups, mostly of simple oxides on GaN. A change of insulator within one group's values was 0.63 eV off, against 1.03 eV for predicting no change, but among the metal oxides alone it was hardly better than predicting no change. Barriers for electrons failed the same check (1.6 eV off, no better than no change), and oxynitrides, the interface's own dipole and the other properties are unchecked.", "properties": {"barrier for holes": {"bar": "missed, with an error in a change of 0.63 eV, where 0.5 was allowed and predicting no change gives 1.03", "least_change_taken_as_resolved": "0.65 eV"}}, "failed": {"barrier for electrons": "an error in a change of 1.63 eV, against a bar of 0.50 and 1.60 for predicting no change"}}, "known_limit": "Against 12 measured cases on GaN and SiC, ten of this method's conduction edges were within about 0.8 eV, as often high as low. MgO's was about 3 eV too low, and that of an oxide of Al and Ti 1.5 eV too high. So a change in the barrier for electrons between insulators was no better than predicting none.", "caveats": ["By our own rule, a cell is partly crystallised if its cations' strongest Bragg peak is over half a perfect crystal's. Glassy ones have 0.15 to 0.4 of it, and some lie between.", "The hybrid's gaps of these glasses can miss those of real films by about 2 eV either way. Silica's is 9.9 eV against a measured 8.9 (Afanas'ev and Stesmans, 2000), and MgO's barriers on GaN are 2.3 eV for holes and 0.1 for electrons, against a measured 1.2 and 2.8 (Supardan and colleagues, 2019)."], "against_photoemission": "This very pair wasn't compared. In the check's Ta₂O₅ on GaN, the insulator's conduction edge over the channel's valence edge is 0.78 eV above one group's measured value, and the barrier for holes is 0.44 eV above one group's measured value. This design may miss by another amount.", "quench_ps": 13.8, "partly_crystallised": false, "strongest_bragg_peak_of_the_cations": 0.357, "barriers_ev": {"electrons": 1.794, "holes": 0.991}, "r2scan_gap_at_one_k_point_ev": 2.429, "largest_force_left_ev_angstrom": 0.404, "structure_from_learned_potential": {"lattice_angstrom": [[9.567, 5.524, 0.0], [-9.567, 5.524, 0.0], [0.0, 0.0, 45.568]], "sites_fractional": [["Ga", 0.9961, 0.4951, 0.6168], ["Ga", 0.1691, 0.8354, 0.614], ["Ga", 0.997, 0.9943, 0.6163], ["Ga", 0.1667, 0.3342, 0.616], ["Ga", 0.3317, 0.6675, 0.6158], ["Ga", 0.3323, 0.169, 0.6144], ["Ga", 0.5034, 0.5022, 0.6149], ["Ga", 0.6623, 0.8332, 0.6179], ["Ga", 0.5042, 0.0052, 0.6144], ["Ga", 0.6657, 0.3357, 0.6145], ["Ga", 0.8347, 0.6683, 0.615], ["Ga", 0.837, 0.1668, 0.6162], ["N", 0.1637, 0.6649, 0.602], ["N", 0.3354, 0.0027, 0.601], ["N", 0.1624, 0.1633, 0.602], ["N", 0.3352, 0.5019, 0.6022], ["N", 0.4991, 0.8351, 0.602], ["N", 0.4987, 0.3336, 0.6008], ["N", 0.6684, 0.6712, 0.602], ["N", 0.8306, 0.996, 0.6027], ["N", 0.6713, 0.1707, 0.6016], ["N", 0.8334, 0.5018, 0.6014], ["N", 0.0012, 0.8327, 0.6014], ["N", 0.0013, 0.3334, 0.6013], ["Ga", 0.166, 0.6658, 0.559], ["Ga", 0.3338, 0.0005, 0.5583], ["Ga", 0.1656, 0.166, 0.559], ["Ga", 0.3334, 0.5001, 0.559], ["Ga", 0.5002, 0.8334, 0.5589], ["Ga", 0.4999, 0.3334, 0.5582], ["Ga", 0.667, 0.6679, 0.5589], ["Ga", 0.8327, 0.9991, 0.5594], ["Ga", 0.6679, 0.1674, 0.5587], ["Ga", 0.834, 0.5005, 0.5587], ["Ga", 0.0, 0.8335, 0.5585], ["Ga", 0.0002, 0.3335, 0.5589], ["N", 0.0, 0.5, 0.5447], ["N", 0.1667, 0.8333, 0.5447], ["N", 0.0, 0.0, 0.5447], ["N", 0.1667, 0.3333, 0.5447], ["N", 0.3333, 0.6667, 0.5447], ["N", 0.3333, 0.1667, 0.5447], ["N", 0.5, 0.5, 0.5447], ["N", 0.6667, 0.8333, 0.5447], ["N", 0.5, 0.0, 0.5447], ["N", 0.6667, 0.3333, 0.5447], ["N", 0.8333, 0.6667, 0.5447], ["N", 0.8333, 0.1667, 0.5447], ["Ga", 0.0, 0.5, 0.5017], ["Ga", 0.1667, 0.8333, 0.5017], ["Ga", 0.0, 0.0, 0.5017], ["Ga", 0.1667, 0.3333, 0.5017], ["Ga", 0.3333, 0.6667, 0.5017], ["Ga", 0.3333, 0.1667, 0.5017], ["Ga", 0.5, 0.5, 0.5017], ["Ga", 0.6667, 0.8333, 0.5017], ["Ga", 0.5, 0.0, 0.5017], ["Ga", 0.6667, 0.3333, 0.5017], ["Ga", 0.8333, 0.6667, 0.5017], ["Ga", 0.8333, 0.1667, 0.5017], ["N", 0.1667, 0.6667, 0.4877], ["N", 0.3333, 1.0, 0.4877], ["N", 0.1667, 0.1667, 0.4877], ["N", 0.3333, 0.5, 0.4877], ["N", 0.5, 0.8333, 0.4877], ["N", 0.5, 0.3333, 0.4877], ["N", 0.6667, 0.6667, 0.4877], ["N", 0.8333, 1.0, 0.4877], ["N", 0.6667, 0.1667, 0.4877], ["N", 0.8333, 0.5, 0.4877], ["N", 0.0, 0.8333, 0.4877], ["N", 1.0, 0.3333, 0.4877], ["Ga", 0.1667, 0.6667, 0.4447], ["Ga", 0.3333, 1.0, 0.4447], ["Ga", 0.1667, 0.1667, 0.4447], ["Ga", 0.3333, 0.5, 0.4447], ["Ga", 0.5, 0.8333, 0.4447], ["Ga", 0.5, 0.3333, 0.4447], ["Ga", 0.6667, 0.6667, 0.4447], ["Ga", 0.8333, 1.0, 0.4447], ["Ga", 0.6667, 0.1667, 0.4447], ["Ga", 0.8333, 0.5, 0.4447], ["Ga", 0.0, 0.8333, 0.4447], ["Ga", 1.0, 0.3333, 0.4447], ["N", 0.0, 0.5, 0.4307], ["N", 0.1667, 0.8333, 0.4307], ["N", 0.0, 0.0, 0.4307], ["N", 0.1667, 0.3333, 0.4307], ["N", 0.3333, 0.6667, 0.4307], ["N", 0.3333, 0.1667, 0.4307], ["N", 0.5, 0.5, 0.4307], ["N", 0.6667, 0.8333, 0.4307], ["N", 0.5, 0.0, 0.4307], ["N", 0.6667, 0.3333, 0.4307], ["N", 0.8333, 0.6667, 0.4307], ["N", 0.8333, 0.1667, 0.4307], ["Ga", 0.0, 0.5, 0.3877], ["Ga", 0.1667, 0.8333, 0.3877], ["Ga", 0.0, 0.0, 0.3877], ["Ga", 0.1667, 0.3333, 0.3877], ["Ga", 0.3333, 0.6667, 0.3877], ["Ga", 0.3333, 0.1667, 0.3877], ["Ga", 0.5, 0.5, 0.3877], ["Ga", 0.6667, 0.8333, 0.3877], ["Ga", 0.5, 0.0, 0.3877], ["Ga", 0.6667, 0.3333, 0.3877], ["Ga", 0.8333, 0.6667, 0.3877], ["Ga", 0.8333, 0.1667, 0.3877], ["N", 0.1667, 0.6667, 0.3737], ["N", 0.3333, 1.0, 0.3737], ["N", 0.1667, 0.1667, 0.3737], ["N", 0.3333, 0.5, 0.3737], ["N", 0.5, 0.8333, 0.3737], ["N", 0.5, 0.3333, 0.3737], ["N", 0.6667, 0.6667, 0.3737], ["N", 0.8333, 1.0, 0.3737], ["N", 0.6667, 0.1667, 0.3737], ["N", 0.8333, 0.5, 0.3737], ["N", 0.0, 0.8333, 0.3737], ["N", 1.0, 0.3333, 0.3737], ["H", 0.3333, 1.0, 0.3513], ["H", 0.1667, 0.1667, 0.3513], ["H", 0.3333, 0.5, 0.3513], ["H", 0.5, 0.8333, 0.3513], ["H", 0.6667, 0.6667, 0.3513], ["H", 0.6667, 0.1667, 0.3513], ["H", 0.8333, 0.5, 0.3513], ["H", 0.0, 0.8333, 0.3513], ["H", 1.0, 0.3333, 0.3513], ["Ga", 0.0015, 0.5005, 0.0039], ["Ga", 0.1647, 0.8335, 0.001], ["Ga", 0.9959, 0.9962, 1.0], ["Ga", 0.1659, 0.3336, 0.9989], ["Ga", 0.3323, 0.6632, 1.0], ["Ga", 0.3358, 0.1638, 0.0004], ["Ga", 0.4943, 0.4981, 0.9976], ["Ga", 0.6643, 0.8313, 0.9998], ["Ga", 0.4965, 0.995, 0.0001], ["Ga", 0.6707, 0.3366, 0.001], ["Ga", 0.8336, 0.6652, 0.9997], ["Ga", 0.8327, 0.1625, 0.9996], ["N", 0.1704, 0.67, 0.0145], ["N", 0.3329, 0.9978, 0.015], ["N", 0.1662, 0.1646, 0.0122], ["N", 0.3313, 0.4973, 0.0144], ["N", 0.4986, 0.8308, 0.0143], ["N", 0.5006, 0.3344, 0.0133], ["N", 0.664, 0.6631, 0.0124], ["N", 0.8309, 0.9963, 0.0146], ["N", 0.665, 0.1646, 0.0126], ["N", 0.8333, 0.5014, 0.0158], ["N", 0.9977, 0.8317, 0.0146], ["N", 0.9983, 0.3292, 0.0141], ["Ga", 0.1684, 0.6681, 0.0573], ["Ga", 0.3336, 0.9998, 0.0573], ["Ga", 0.1666, 0.1665, 0.0562], ["Ga", 0.3335, 0.4997, 0.0568], ["Ga", 0.4999, 0.8329, 0.0569], ["Ga", 0.5002, 0.3342, 0.0565], ["Ga", 0.6661, 0.6659, 0.0561], ["Ga", 0.8329, 0.9992, 0.057], ["Ga", 0.6665, 0.1662, 0.0565], ["Ga", 0.833, 0.5007, 0.0578], ["Ga", 0.9995, 0.833, 0.0571], ["Ga", 1.0, 0.3319, 0.057], ["N", 0.0, 0.5, 0.071], ["N", 0.1667, 0.8333, 0.071], ["N", 0.0, 0.0, 0.071], ["N", 0.1667, 0.3333, 0.071], ["N", 0.3333, 0.6667, 0.071], ["N", 0.3333, 0.1667, 0.071], ["N", 0.5, 0.5, 0.071], ["N", 0.6667, 0.8333, 0.071], ["N", 0.5, 0.0, 0.071], ["N", 0.6667, 0.3333, 0.071], ["N", 0.8333, 0.6667, 0.071], ["N", 0.8333, 0.1667, 0.071], ["Ga", 0.0, 0.5, 0.114], ["Ga", 0.1667, 0.8333, 0.114], ["Ga", 0.0, 0.0, 0.114], ["Ga", 0.1667, 0.3333, 0.114], ["Ga", 0.3333, 0.6667, 0.114], ["Ga", 0.3333, 0.1667, 0.114], ["Ga", 0.5, 0.5, 0.114], ["Ga", 0.6667, 0.8333, 0.114], ["Ga", 0.5, 0.0, 0.114], ["Ga", 0.6667, 0.3333, 0.114], ["Ga", 0.8333, 0.6667, 0.114], ["Ga", 0.8333, 0.1667, 0.114], ["N", 0.1667, 0.6667, 0.128], ["N", 0.3333, 1.0, 0.128], ["N", 0.1667, 0.1667, 0.128], ["N", 0.3333, 0.5, 0.128], ["N", 0.5, 0.8333, 0.128], ["N", 0.5, 0.3333, 0.128], ["N", 0.6667, 0.6667, 0.128], ["N", 0.8333, 1.0, 0.128], ["N", 0.6667, 0.1667, 0.128], ["N", 0.8333, 0.5, 0.128], ["N", 0.0, 0.8333, 0.128], ["N", 1.0, 0.3333, 0.128], ["Ga", 0.1667, 0.6667, 0.171], ["Ga", 0.3333, 1.0, 0.171], ["Ga", 0.1667, 0.1667, 0.171], ["Ga", 0.3333, 0.5, 0.171], ["Ga", 0.5, 0.8333, 0.171], ["Ga", 0.5, 0.3333, 0.171], ["Ga", 0.6667, 0.6667, 0.171], ["Ga", 0.8333, 1.0, 0.171], ["Ga", 0.6667, 0.1667, 0.171], ["Ga", 0.8333, 0.5, 0.171], ["Ga", 0.0, 0.8333, 0.171], ["Ga", 1.0, 0.3333, 0.171], ["N", 0.0, 0.5, 0.185], ["N", 0.1667, 0.8333, 0.185], ["N", 0.0, 0.0, 0.185], ["N", 0.1667, 0.3333, 0.185], ["N", 0.3333, 0.6667, 0.185], ["N", 0.3333, 0.1667, 0.185], ["N", 0.5, 0.5, 0.185], ["N", 0.6667, 0.8333, 0.185], ["N", 0.5, 0.0, 0.185], ["N", 0.6667, 0.3333, 0.185], ["N", 0.8333, 0.6667, 0.185], ["N", 0.8333, 0.1667, 0.185], ["Ga", 0.0, 0.5, 0.228], ["Ga", 0.1667, 0.8333, 0.228], ["Ga", 0.0, 0.0, 0.228], ["Ga", 0.1667, 0.3333, 0.228], ["Ga", 0.3333, 0.6667, 0.228], ["Ga", 0.3333, 0.1667, 0.228], ["Ga", 0.5, 0.5, 0.228], ["Ga", 0.6667, 0.8333, 0.228], ["Ga", 0.5, 0.0, 0.228], ["Ga", 0.6667, 0.3333, 0.228], ["Ga", 0.8333, 0.6667, 0.228], ["Ga", 0.8333, 0.1667, 0.228], ["N", 0.1667, 0.6667, 0.242], ["N", 0.3333, 1.0, 0.242], ["N", 0.1667, 0.1667, 0.242], ["N", 0.3333, 0.5, 0.242], ["N", 0.5, 0.8333, 0.242], ["N", 0.5, 0.3333, 0.242], ["N", 0.6667, 0.6667, 0.242], ["N", 0.8333, 1.0, 0.242], ["N", 0.6667, 0.1667, 0.242], ["N", 0.8333, 0.5, 0.242], ["N", 0.0, 0.8333, 0.242], ["N", 1.0, 0.3333, 0.242], ["H", 0.3333, 1.0, 0.2644], ["H", 0.1667, 0.1667, 0.2644], ["H", 0.3333, 0.5, 0.2644], ["H", 0.5, 0.8333, 0.2644], ["H", 0.6667, 0.6667, 0.2644], ["H", 0.6667, 0.1667, 0.2644], ["H", 0.8333, 0.5, 0.2644], ["H", 0.0, 0.8333, 0.2644], ["H", 1.0, 0.3333, 0.2644], ["O", 0.1231, 0.4404, 0.8031], ["O", 0.3743, 0.1512, 0.9609], ["O", 0.9444, 0.1409, 0.9044], ["O", 0.5406, 0.4085, 0.71], ["Y", 0.297, 0.1631, 0.8746], ["O", 0.179, 0.3539, 0.9588], ["Ta", 0.6805, 0.5066, 0.6806], ["Y", 0.4182, 0.6201, 0.7508], ["O", 0.6249, 0.8203, 0.6588], ["O", 0.8879, 0.9644, 0.7119], ["O", 0.3613, 0.0602, 0.7715], ["Ta", 0.0372, 0.3977, 0.7489], ["O", 0.1915, 0.2067, 0.7123], ["O", 0.187, 0.8574, 0.6553], ["O", 0.7401, 0.2748, 0.8243], ["Y", 0.6944, 0.495, 0.7498], ["Ta", 0.4217, 0.7738, 0.8189], ["O", 0.1648, 0.9743, 0.912], ["O", 0.0904, 0.7109, 0.8008], ["Y", 0.5111, 0.1475, 0.8059], ["O", 0.9658, 0.2186, 0.8415], ["Y", 0.1584, 0.6464, 0.887], ["O", 0.563, 0.5735, 0.769], ["O", 0.9619, 0.9651, 0.9594], ["O", 0.7617, 0.2245, 0.877], ["O", 0.0825, 0.9382, 0.7577], ["Ta", 0.1439, 0.844, 0.8319], ["O", 0.9514, 0.2805, 0.7153], ["O", 0.731, 0.6774, 0.7057], ["O", 0.9152, 0.2352, 0.7725], ["Ta", 0.3024, 0.4619, 0.9292], ["O", 0.9217, 0.3833, 0.9164], ["O", 0.7908, 0.9357, 0.7813], ["O", 0.1612, 0.8701, 0.9608], ["Y", 0.7859, 0.2832, 0.6838], ["O", 0.5583, 0.9543, 0.8282], ["O", 0.5577, 0.8384, 0.7249], ["O", 0.3545, 0.8463, 0.698], ["O", 0.8585, 0.7073, 0.77], ["Ta", 0.4792, 0.7676, 0.6861], ["O", 0.9857, 0.4846, 0.6568], ["O", 0.8589, 0.6714, 0.9588], ["O", 0.4608, 0.9548, 0.9595], ["O", 0.9796, 0.9644, 0.6575], ["O", 0.8316, 0.6748, 0.6564], ["Ta", 0.7058, 0.3637, 0.8613], ["Ta", 0.8719, 0.4929, 0.9368], ["O", 0.5084, 0.034, 0.6552], ["Ta", 0.487, 0.8067, 0.9331], ["O", 0.4771, 0.6453, 0.8249], ["Ta", 0.3478, 0.0133, 0.674], ["Y", 0.0155, 0.1587, 0.683], ["O", 0.9985, 0.669, 0.9162], ["O", 0.6532, 0.1229, 0.7146], ["O", 0.9893, 0.4692, 0.861], ["O", 0.5912, 0.353, 0.785], ["Y", 0.7739, 0.0585, 0.7406], ["O", 0.2711, 0.7457, 0.8433], ["Ta", 0.9896, 0.8312, 0.9327], ["Ta", 0.9362, 0.8946, 0.784], ["O", 0.3498, 0.6534, 0.9596], ["Y", 0.5303, 0.4756, 0.8121], ["O", 0.9239, 0.4863, 0.7643], ["Ta", 0.1479, 0.287, 0.8141], ["Ta", 0.8241, 0.0027, 0.9318], ["O", 0.4381, 0.6495, 0.9098], ["Y", 0.2476, 0.163, 0.7556], ["Y", 0.5222, 0.3387, 0.9325], ["O", 0.3205, 0.3306, 0.7949], ["O", 0.8035, 0.4763, 0.7056], ["O", 0.8624, 0.8579, 0.9116], ["O", 0.6733, 0.3588, 0.6551], ["O", 0.4692, 0.4776, 0.9572], ["O", 0.7027, 0.3727, 0.9606], ["O", 0.7113, 0.4319, 0.9016], ["O", 0.9942, 0.882, 0.8221], ["O", 0.7752, 0.5216, 0.8383], ["Y", 0.1306, 0.6574, 0.6821], ["O", 0.3371, 0.8353, 0.9136], ["O", 0.128, 0.5882, 0.7276], ["Y", 0.3488, 0.3653, 0.6853], ["O", 0.0285, 0.7826, 0.7056], ["O", 0.3452, 0.3383, 0.9086], ["O", 0.8322, 0.1278, 0.9602], ["O", 0.0742, 0.7738, 0.8669], ["O", 0.8511, 0.1664, 0.656], ["Y", 0.7768, 0.0985, 0.8114], ["O", 0.4379, 0.1348, 0.907], ["O", 0.3814, 0.7693, 0.7786], ["O", 0.2978, 0.0267, 0.8368], ["O", 0.6496, 0.8382, 0.9591], ["O", 0.6506, 0.9458, 0.912], ["O", 0.409, 0.5882, 0.7016], ["O", 0.0024, 0.5194, 0.9647], ["O", 0.6274, 0.0726, 0.7748], ["O", 0.3248, 0.6804, 0.6563], ["O", 0.3585, 0.0788, 0.7115], ["Ta", 0.329, 0.9919, 0.9343], ["O", 0.2279, 0.2832, 0.8497], ["Y", 0.0564, 0.7155, 0.7529], ["Y", 0.4623, 0.9881, 0.7403], ["Y", 0.9436, 0.4788, 0.8129], ["O", 0.5169, 0.2927, 0.8506], ["O", 0.5297, 0.4981, 0.6549], ["O", 0.3366, 0.164, 0.6556], ["O", 0.1776, 0.3225, 0.6557], ["Ta", 0.8991, 0.8247, 0.6897], ["Ta", 0.952, 0.2927, 0.8809], ["O", 0.2131, 0.4165, 0.7497], ["O", 0.1662, 0.4475, 0.9005], ["O", 0.0663, 0.1177, 0.7916]]}, "structure_after_r2scan": {"lattice_angstrom": [[9.567, 5.524, 0.0], [-9.567, 5.524, 0.0], [0.0, 0.0, 45.568]], "sites_fractional": [["Ga", 0.9947, 0.4953, 0.6171], ["Ga", 0.1678, 0.8362, 0.6144], ["Ga", 0.9951, 0.9934, 0.6161], ["Ga", 0.1657, 0.3343, 0.6168], ["Ga", 0.3314, 0.669, 0.6156], ["Ga", 0.3323, 0.1686, 0.6145], ["Ga", 0.4989, 0.5003, 0.6162], ["Ga", 0.6631, 0.8341, 0.6169], ["Ga", 0.5019, 0.002, 0.6152], ["Ga", 0.6639, 0.3357, 0.6157], ["Ga", 0.8307, 0.6657, 0.6156], ["Ga", 0.835, 0.1673, 0.6169], ["N", 0.1623, 0.6656, 0.6022], ["N", 0.3349, 0.0017, 0.601], ["N", 0.1619, 0.1633, 0.6024], ["N", 0.3329, 0.5019, 0.6025], ["N", 0.4991, 0.835, 0.6014], ["N", 0.4982, 0.3345, 0.6012], ["N", 0.6648, 0.6686, 0.6022], ["N", 0.8309, 0.9981, 0.6024], ["N", 0.6679, 0.1697, 0.6025], ["N", 0.8312, 0.5004, 0.6017], ["N", 0.9985, 0.8307, 0.6016], ["N", 0.0002, 0.3335, 0.6017], ["Ga", 0.1656, 0.6659, 0.5592], ["Ga", 0.334, 0.0003, 0.5585], ["Ga", 0.1656, 0.1663, 0.5592], ["Ga", 0.3332, 0.5001, 0.5593], ["Ga", 0.5001, 0.8335, 0.5588], ["Ga", 0.5002, 0.3338, 0.5586], ["Ga", 0.6663, 0.6672, 0.5592], ["Ga", 0.8327, 0.9998, 0.5594], ["Ga", 0.6673, 0.1674, 0.5593], ["Ga", 0.8335, 0.5002, 0.559], ["Ga", 0.9996, 0.8329, 0.5587], ["Ga", 0.0002, 0.3335, 0.5592], ["N", 0.0, 0.5, 0.5447], ["N", 0.1667, 0.8333, 0.5447], ["N", 0.0, 0.0, 0.5447], ["N", 0.1667, 0.3333, 0.5447], ["N", 0.3333, 0.6667, 0.5447], ["N", 0.3333, 0.1667, 0.5447], ["N", 0.5, 0.5, 0.5447], ["N", 0.6667, 0.8333, 0.5447], ["N", 0.5, 0.0, 0.5447], ["N", 0.6667, 0.3333, 0.5447], ["N", 0.8333, 0.6667, 0.5447], ["N", 0.8333, 0.1667, 0.5447], ["Ga", 0.0, 0.5, 0.5017], ["Ga", 0.1667, 0.8333, 0.5017], ["Ga", 0.0, 0.0, 0.5017], ["Ga", 0.1667, 0.3333, 0.5017], ["Ga", 0.3333, 0.6667, 0.5017], ["Ga", 0.3333, 0.1667, 0.5017], ["Ga", 0.5, 0.5, 0.5017], ["Ga", 0.6667, 0.8333, 0.5017], ["Ga", 0.5, 0.0, 0.5017], ["Ga", 0.6667, 0.3333, 0.5017], ["Ga", 0.8333, 0.6667, 0.5017], ["Ga", 0.8333, 0.1667, 0.5017], ["N", 0.1667, 0.6667, 0.4877], ["N", 0.3333, 1.0, 0.4877], ["N", 0.1667, 0.1667, 0.4877], ["N", 0.3333, 0.5, 0.4877], ["N", 0.5, 0.8333, 0.4877], ["N", 0.5, 0.3333, 0.4877], ["N", 0.6667, 0.6667, 0.4877], ["N", 0.8333, 1.0, 0.4877], ["N", 0.6667, 0.1667, 0.4877], ["N", 0.8333, 0.5, 0.4877], ["N", 0.0, 0.8333, 0.4877], ["N", 1.0, 0.3333, 0.4877], ["Ga", 0.1667, 0.6667, 0.4447], ["Ga", 0.3333, 1.0, 0.4447], ["Ga", 0.1667, 0.1667, 0.4447], ["Ga", 0.3333, 0.5, 0.4447], ["Ga", 0.5, 0.8333, 0.4447], ["Ga", 0.5, 0.3333, 0.4447], ["Ga", 0.6667, 0.6667, 0.4447], ["Ga", 0.8333, 1.0, 0.4447], ["Ga", 0.6667, 0.1667, 0.4447], ["Ga", 0.8333, 0.5, 0.4447], ["Ga", 0.0, 0.8333, 0.4447], ["Ga", 1.0, 0.3333, 0.4447], ["N", 0.0, 0.5, 0.4307], ["N", 0.1667, 0.8333, 0.4307], ["N", 0.0, 0.0, 0.4307], ["N", 0.1667, 0.3333, 0.4307], ["N", 0.3333, 0.6667, 0.4307], ["N", 0.3333, 0.1667, 0.4307], ["N", 0.5, 0.5, 0.4307], ["N", 0.6667, 0.8333, 0.4307], ["N", 0.5, 0.0, 0.4307], ["N", 0.6667, 0.3333, 0.4307], ["N", 0.8333, 0.6667, 0.4307], ["N", 0.8333, 0.1667, 0.4307], ["Ga", 0.0, 0.5, 0.3877], ["Ga", 0.1667, 0.8333, 0.3877], ["Ga", 0.0, 0.0, 0.3877], ["Ga", 0.1667, 0.3333, 0.3877], ["Ga", 0.3333, 0.6667, 0.3877], ["Ga", 0.3333, 0.1667, 0.3877], ["Ga", 0.5, 0.5, 0.3877], ["Ga", 0.6667, 0.8333, 0.3877], ["Ga", 0.5, 0.0, 0.3877], ["Ga", 0.6667, 0.3333, 0.3877], ["Ga", 0.8333, 0.6667, 0.3877], ["Ga", 0.8333, 0.1667, 0.3877], ["N", 0.1667, 0.6667, 0.3737], ["N", 0.3333, 1.0, 0.3737], ["N", 0.1667, 0.1667, 0.3737], ["N", 0.3333, 0.5, 0.3737], ["N", 0.5, 0.8333, 0.3737], ["N", 0.5, 0.3333, 0.3737], ["N", 0.6667, 0.6667, 0.3737], ["N", 0.8333, 1.0, 0.3737], ["N", 0.6667, 0.1667, 0.3737], ["N", 0.8333, 0.5, 0.3737], ["N", 0.0, 0.8333, 0.3737], ["N", 1.0, 0.3333, 0.3737], ["H", 0.3333, 1.0, 0.3513], ["H", 0.1667, 0.1667, 0.3513], ["H", 0.3333, 0.5, 0.3513], ["H", 0.5, 0.8333, 0.3513], ["H", 0.6667, 0.6667, 0.3513], ["H", 0.6667, 0.1667, 0.3513], ["H", 0.8333, 0.5, 0.3513], ["H", 0.0, 0.8333, 0.3513], ["H", 1.0, 0.3333, 0.3513], ["Ga", 0.0018, 0.4997, 0.0029], ["Ga", 0.1659, 0.8348, 0.0008], ["Ga", 0.997, 0.9975, 0.0002], ["Ga", 0.1681, 0.3343, 0.9988], ["Ga", 0.3343, 0.6635, 0.9997], ["Ga", 0.3374, 0.1638, 0.0002], ["Ga", 0.4966, 0.4983, 0.9978], ["Ga", 0.6656, 0.8326, 0.9995], ["Ga", 0.4973, 0.9953, 0.9998], ["Ga", 0.6732, 0.3376, 0.0005], ["Ga", 0.8349, 0.6656, 0.9995], ["Ga", 0.8342, 0.1636, 0.9994], ["N", 0.1706, 0.6695, 0.0138], ["N", 0.3342, 0.998, 0.015], ["N", 0.1681, 0.1652, 0.0122], ["N", 0.3335, 0.4981, 0.0143], ["N", 0.4998, 0.8314, 0.0142], ["N", 0.5026, 0.3344, 0.0132], ["N", 0.6658, 0.6644, 0.0123], ["N", 0.8319, 0.9973, 0.0145], ["N", 0.6661, 0.1651, 0.0125], ["N", 0.8354, 0.5023, 0.0156], ["N", 0.9987, 0.8325, 0.0145], ["N", 0.0003, 0.3299, 0.014], ["Ga", 0.1682, 0.6679, 0.0569], ["Ga", 0.3337, 0.9998, 0.0573], ["Ga", 0.1669, 0.1667, 0.0562], ["Ga", 0.3337, 0.4998, 0.0567], ["Ga", 0.5, 0.833, 0.0568], ["Ga", 0.5005, 0.3342, 0.0564], ["Ga", 0.6663, 0.6661, 0.056], ["Ga", 0.8328, 0.9994, 0.057], ["Ga", 0.6665, 0.1662, 0.0563], ["Ga", 0.8333, 0.5008, 0.0576], ["Ga", 0.9995, 0.8331, 0.057], ["Ga", 0.0002, 0.3321, 0.0569], ["N", 0.0, 0.5, 0.071], ["N", 0.1667, 0.8333, 0.071], ["N", 0.0, 0.0, 0.071], ["N", 0.1667, 0.3333, 0.071], ["N", 0.3333, 0.6667, 0.071], ["N", 0.3333, 0.1667, 0.071], ["N", 0.5, 0.5, 0.071], ["N", 0.6667, 0.8333, 0.071], ["N", 0.5, 0.0, 0.071], ["N", 0.6667, 0.3333, 0.071], ["N", 0.8333, 0.6667, 0.071], ["N", 0.8333, 0.1667, 0.071], ["Ga", 0.0, 0.5, 0.114], ["Ga", 0.1667, 0.8333, 0.114], ["Ga", 0.0, 0.0, 0.114], ["Ga", 0.1667, 0.3333, 0.114], ["Ga", 0.3333, 0.6667, 0.114], ["Ga", 0.3333, 0.1667, 0.114], ["Ga", 0.5, 0.5, 0.114], ["Ga", 0.6667, 0.8333, 0.114], ["Ga", 0.5, 0.0, 0.114], ["Ga", 0.6667, 0.3333, 0.114], ["Ga", 0.8333, 0.6667, 0.114], ["Ga", 0.8333, 0.1667, 0.114], ["N", 0.1667, 0.6667, 0.128], ["N", 0.3333, 1.0, 0.128], ["N", 0.1667, 0.1667, 0.128], ["N", 0.3333, 0.5, 0.128], ["N", 0.5, 0.8333, 0.128], ["N", 0.5, 0.3333, 0.128], ["N", 0.6667, 0.6667, 0.128], ["N", 0.8333, 1.0, 0.128], ["N", 0.6667, 0.1667, 0.128], ["N", 0.8333, 0.5, 0.128], ["N", 0.0, 0.8333, 0.128], ["N", 1.0, 0.3333, 0.128], ["Ga", 0.1667, 0.6667, 0.171], ["Ga", 0.3333, 1.0, 0.171], ["Ga", 0.1667, 0.1667, 0.171], ["Ga", 0.3333, 0.5, 0.171], ["Ga", 0.5, 0.8333, 0.171], ["Ga", 0.5, 0.3333, 0.171], ["Ga", 0.6667, 0.6667, 0.171], ["Ga", 0.8333, 1.0, 0.171], ["Ga", 0.6667, 0.1667, 0.171], ["Ga", 0.8333, 0.5, 0.171], ["Ga", 0.0, 0.8333, 0.171], ["Ga", 1.0, 0.3333, 0.171], ["N", 0.0, 0.5, 0.185], ["N", 0.1667, 0.8333, 0.185], ["N", 0.0, 0.0, 0.185], ["N", 0.1667, 0.3333, 0.185], ["N", 0.3333, 0.6667, 0.185], ["N", 0.3333, 0.1667, 0.185], ["N", 0.5, 0.5, 0.185], ["N", 0.6667, 0.8333, 0.185], ["N", 0.5, 0.0, 0.185], ["N", 0.6667, 0.3333, 0.185], ["N", 0.8333, 0.6667, 0.185], ["N", 0.8333, 0.1667, 0.185], ["Ga", 0.0, 0.5, 0.228], ["Ga", 0.1667, 0.8333, 0.228], ["Ga", 0.0, 0.0, 0.228], ["Ga", 0.1667, 0.3333, 0.228], ["Ga", 0.3333, 0.6667, 0.228], ["Ga", 0.3333, 0.1667, 0.228], ["Ga", 0.5, 0.5, 0.228], ["Ga", 0.6667, 0.8333, 0.228], ["Ga", 0.5, 0.0, 0.228], ["Ga", 0.6667, 0.3333, 0.228], ["Ga", 0.8333, 0.6667, 0.228], ["Ga", 0.8333, 0.1667, 0.228], ["N", 0.1667, 0.6667, 0.242], ["N", 0.3333, 1.0, 0.242], ["N", 0.1667, 0.1667, 0.242], ["N", 0.3333, 0.5, 0.242], ["N", 0.5, 0.8333, 0.242], ["N", 0.5, 0.3333, 0.242], ["N", 0.6667, 0.6667, 0.242], ["N", 0.8333, 1.0, 0.242], ["N", 0.6667, 0.1667, 0.242], ["N", 0.8333, 0.5, 0.242], ["N", 0.0, 0.8333, 0.242], ["N", 1.0, 0.3333, 0.242], ["H", 0.3333, 1.0, 0.2644], ["H", 0.1667, 0.1667, 0.2644], ["H", 0.3333, 0.5, 0.2644], ["H", 0.5, 0.8333, 0.2644], ["H", 0.6667, 0.6667, 0.2644], ["H", 0.6667, 0.1667, 0.2644], ["H", 0.8333, 0.5, 0.2644], ["H", 0.0, 0.8333, 0.2644], ["H", 1.0, 0.3333, 0.2644], ["O", 0.1322, 0.4433, 0.7933], ["O", 0.3758, 0.1497, 0.9607], ["O", 0.953, 0.1482, 0.9046], ["O", 0.519, 0.4079, 0.7116], ["Y", 0.3035, 0.1752, 0.872], ["O", 0.1866, 0.3542, 0.9589], ["Ta", 0.6599, 0.4995, 0.682], ["Y", 0.4391, 0.6465, 0.7478], ["O", 0.634, 0.8309, 0.6574], ["O", 0.8809, 0.9605, 0.7113], ["O", 0.3565, 0.0454, 0.7732], ["Ta", 0.0542, 0.4052, 0.7491], ["O", 0.18, 0.1972, 0.7114], ["O", 0.1848, 0.8612, 0.6557], ["O", 0.7398, 0.2696, 0.8249], ["Y", 0.6699, 0.482, 0.7518], ["Ta", 0.4232, 0.7724, 0.8188], ["O", 0.1629, 0.9776, 0.9121], ["O", 0.0903, 0.7064, 0.7995], ["Y", 0.5101, 0.1426, 0.8068], ["O", 0.9779, 0.2174, 0.8405], ["Y", 0.1542, 0.6442, 0.8873], ["O", 0.5457, 0.5652, 0.7701], ["O", 0.9622, 0.9701, 0.9597], ["O", 0.7868, 0.2411, 0.8773], ["O", 0.0617, 0.9158, 0.7568], ["Ta", 0.1421, 0.839, 0.8312], ["O", 0.9506, 0.2745, 0.7174], ["O", 0.7168, 0.6747, 0.7055], ["O", 0.9404, 0.2234, 0.7748], ["Ta", 0.3134, 0.4652, 0.9298], ["O", 0.9532, 0.4301, 0.9095], ["O", 0.7807, 0.923, 0.7813], ["O", 0.1615, 0.8723, 0.9608], ["Y", 0.7955, 0.2975, 0.6859], ["O", 0.5621, 0.9504, 0.829], ["O", 0.5708, 0.8615, 0.7233], ["O", 0.3461, 0.8479, 0.7004], ["O", 0.841, 0.6849, 0.7714], ["Ta", 0.4889, 0.7996, 0.6837], ["O", 0.9843, 0.4894, 0.6571], ["O", 0.8606, 0.6703, 0.9587], ["O", 0.4601, 0.9547, 0.9593], ["O", 0.9721, 0.9595, 0.6568], ["O", 0.8139, 0.6656, 0.6565], ["Ta", 0.708, 0.3564, 0.862], ["Ta", 0.874, 0.5016, 0.9355], ["O", 0.4967, 0.0034, 0.6569], ["Ta", 0.4901, 0.8099, 0.9329], ["O", 0.467, 0.6372, 0.8264], ["Ta", 0.3441, 0.0124, 0.6754], ["Y", 0.0084, 0.1514, 0.6823], ["O", 0.9996, 0.6807, 0.9164], ["O", 0.6566, 0.1361, 0.7157], ["O", 0.0471, 0.4725, 0.8554], ["O", 0.5713, 0.3443, 0.7879], ["Y", 0.7803, 0.0653, 0.7407], ["O", 0.2735, 0.752, 0.8423], ["Ta", 0.9912, 0.8399, 0.9328], ["Ta", 0.9209, 0.875, 0.7848], ["O", 0.3533, 0.6536, 0.9594], ["Y", 0.4692, 0.4435, 0.8107], ["O", 0.9237, 0.4693, 0.7648], ["Ta", 0.1284, 0.2698, 0.8072], ["Ta", 0.826, 0.0097, 0.9311], ["O", 0.4461, 0.6524, 0.9102], ["Y", 0.2375, 0.1314, 0.7515], ["Y", 0.5239, 0.3341, 0.9325], ["O", 0.2865, 0.3117, 0.783], ["O", 0.7817, 0.4715, 0.7083], ["O", 0.8603, 0.8624, 0.9119], ["O", 0.6684, 0.3576, 0.6564], ["O", 0.4756, 0.4778, 0.9572], ["O", 0.7061, 0.3746, 0.9603], ["O", 0.7107, 0.4243, 0.9029], ["O", 0.9782, 0.8556, 0.8226], ["O", 0.817, 0.5211, 0.8444], ["Y", 0.1332, 0.6628, 0.6818], ["O", 0.3366, 0.8343, 0.9137], ["O", 0.111, 0.5815, 0.7261], ["Y", 0.3285, 0.3939, 0.6917], ["O", 0.015, 0.7742, 0.7045], ["O", 0.3547, 0.3427, 0.9077], ["O", 0.8333, 0.1343, 0.9597], ["O", 0.0766, 0.7703, 0.8667], ["O", 0.8464, 0.171, 0.6567], ["Y", 0.7767, 0.0914, 0.8115], ["O", 0.4348, 0.1327, 0.9059], ["O", 0.3927, 0.7763, 0.7784], ["O", 0.2908, 0.0262, 0.8368], ["O", 0.6519, 0.8425, 0.9589], ["O", 0.6522, 0.9529, 0.9118], ["O", 0.4238, 0.6228, 0.6993], ["O", 0.9961, 0.5061, 0.9635], ["O", 0.6362, 0.0799, 0.7757], ["O", 0.3279, 0.6949, 0.6554], ["O", 0.3493, 0.0756, 0.7133], ["Ta", 0.3274, 0.991, 0.9335], ["O", 0.2559, 0.3003, 0.8391], ["Y", 0.0346, 0.699, 0.7516], ["Y", 0.467, 0.9924, 0.741], ["Y", 0.9506, 0.4762, 0.8126], ["O", 0.5196, 0.2959, 0.8507], ["O", 0.508, 0.4876, 0.6565], ["O", 0.3429, 0.1584, 0.6549], ["O", 0.1733, 0.3254, 0.6566], ["Ta", 0.8862, 0.8181, 0.689], ["Ta", 0.979, 0.3067, 0.8796], ["O", 0.236, 0.4459, 0.7384], ["O", 0.1767, 0.441, 0.901], ["O", 0.0561, 0.0847, 0.7943]]}, "definitions": "The barrier for holes is the channel's valence edge less the insulator's, and that for electrons is the insulator's conduction edge less the channel's. By our own rule, the glass's valence edge passes over one filled level for every 20 anions, which in oxides usually puts it 0.2 to 0.7 eV under the highest, and with nitrogen can put it further. Its conduction edge passes over up to as many empty levels that are spread over fewer than ten atoms.", "run_times": ["r²SCAN and HSE06 on the channel's crystal (4 atoms): 11 s on 16 vCPUs (Intel Xeon).", "melt, quench and vibrations of the glass with PET-MAD, 6 runs (96 atoms): 1,339 to 1,531 s each on 4 vCPUs (AMD EPYC).", "r²SCAN relaxation of the glass in the DFT code, 6 runs (96 atoms): 94 to 526 s each on 16 vCPUs (AMD EPYC, Intel Xeon).", "levels of the glass in the DFT code, once with HSE06 and twice with dielectric-dependent PBE0, 6 runs (96 atoms): 187 to 313 s each on 16 vCPUs (AMD EPYC, Intel Xeon).", "melt and quench of the insulator on the channel with PET-MAD, 10 runs (279 atoms): 1,312 to 1,697 s each on 16 vCPUs (AMD EPYC).", "r²SCAN relaxation of the stack in the DFT code, 10 runs (369 atoms): 405 to 625 s each on 16 vCPUs (AMD EPYC)."]}